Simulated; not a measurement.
{"formula": "CoRh2InB", "space_group": "P4/mmm", "property": "orbital make-up of the electronic states", "method": {"name": "r²SCAN, with Löwdin's projections of the states", "program": "our DFT code", "known_error": "In our tests on 61 crystals, our DFT code and VASP agreed within 0.05 eV on a centre and 1 point on a share nine times in ten, but another choice of orbitals often changes a share by 10 to 60% of itself, and typically moves a centre by 0.1 eV, or by 0.3 for an early metal's d and 0.7 for a metal's p."}, "notes": ["Our DFT code projects the states on free atoms' orbitals, made orthogonal by Löwdin's method, and our own script averages over energy, so counts and shares are approximate.", "A shell's centre is the mean energy of the middle 80% of its filled states, over all its element's atoms, and its marks are the means around their 10% and 90% points. Its count includes its share of the bonds, so a formally empty shell has one too.", "Energies are from the Fermi level, and states are counted down to −12 eV, or −17 for In 5s, In 5p and B 2p. A shell may have gaps between its marks, so its centre is a mean and needn't be a level. Weight in a distant band can pull a mark far out, and the centre too.", "Densities of states are of both spins, and are converged to about 5%, except beside narrow peaks and in dips. Those at the Fermi level are averaged over about 0.1 eV, so beside a steep edge they take in its tail.", "The rest of the states lies in shells that aren't named, such as most elements' outer s, or in no orbital, as between the atoms. Most metals' empty p shells aren't projected on, so their neighbours' counts and shares take in part of that weight.", "These states are calculated without spin–orbit coupling, which would split In 5p.", "The remaining notes are on the crystal's structure and ground state.", "r²SCAN puts the magnetic metals Cr, Fe and Co too low in energy beside many of their compounds, so one that has been made can seem unstable, most of all where that element is among its competing phases.", "r²SCAN can give a metal moments that are too large, or that the real one lacks, and can choose the wrong order."], "caution": "The crystal's structure or ground state is in some doubt; see the notes after the results.", "values": {"filled_shells": {"Co 3d": {"electrons_per_atom": 7.7, "centre_eV": -2.34, "lower_mark_eV": -4.5, "upper_mark_eV": -0.7}, "Rh 4d": {"electrons_per_atom": 8.3, "centre_eV": -2.96, "lower_mark_eV": -5.8, "upper_mark_eV": -1.1}, "In 5s": {"electrons_per_atom": 1.1, "centre_eV": -6.64, "lower_mark_eV": -7.7, "upper_mark_eV": -3.1}, "In 5p": {"electrons_per_atom": 2.1, "centre_eV": -3.71, "lower_mark_eV": -6.9, "upper_mark_eV": -1.5}, "B 2p": {"electrons_per_atom": 2.5, "centre_eV": -4.81, "lower_mark_eV": -7.0, "upper_mark_eV": -1.8}}, "states_at_the_fermi_level_per_eV_per_atom": 0.38, "mean_states_per_eV_per_atom_in_ranges_from_the_fermi_level": {"−1.5 to 0 eV": 0.82, "−0.3 to 0 eV": 0.37, "0 to 0.3 eV": 0.35, "0 to 1.5 eV": 0.48}, "shares_at_the_fermi_level_percent": {"Rh 4d": 47, "Co 3d": 42, "In 5p": 5, "B 2p": 3, "In 5s": 1, "the rest": 3}, "states_at_the_fermi_level_per_eV_per_atom_of_its_element": {"Co 3d": 0.8, "Rh 4d": 0.45, "In 5s": 0.02, "In 5p": 0.086, "B 2p": 0.048}}, "structure": {"cell": {"a": 4.103, "c": 3.945}, "sites": [["Co", "1a", 0, 0, 0], ["Rh", "2e", 0, 0.5, 0.5], ["In", "1c", 0.5, 0.5, 0], ["B", "1b", 0, 0, 0.5]], "relaxed_in": "r²SCAN", "starting_structure": "a calculated one from the Alexandria database"}, "ground_state": {"method": "r²SCAN", "program": "our DFT code", "energy_above_hull_meV_per_atom": 68, "magnetic_order": "ferrimagnetic", "kind_of_order_is_decided_in_this_method": false}, "notes_on_the_results": {"notes": ["Within 1.5 eV of the Fermi level the density of states, per eV and atom and averaged over about 0.1 eV, is highest (1.47) at the lower end of that range. Within 1.5 eV of the Fermi level it is lowest (0.31) at +0.30 eV.", "The remaining notes are on the crystal's structure and ground state.", "In its magnetic order, a distortion shifts atoms by up to 0.01 Å, which is averaged out in the structure that is given."]}, "run_times": {"this_property": ["Our DFT code, r²SCAN single point with density of states (10 atoms, 405 k-points, 2,176-point k-mesh for the density of states, spin-polarised): 41 s on 16 vCPUs (AMD EPYC)."]}}